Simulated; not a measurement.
{"material": "Mo5Ge3", "space_group": "I4/mcm (140)", "method": "Plane-wave PAW DFT in our DFT code, on a perfect, fully ordered crystal, which may really be disordered, or stable only at another pressure or temperature. The main method, r²SCAN, relaxed it at 0 K within its space group, and searched its primitive cell for a lower electronic or magnetic state. Its Fermi surface is in r²SCAN, PBEsol, LAK (the meta-GGA of Lebeda, Aschebrock and Kümmel), HSE06 and r²SCAN with spin–orbit coupling, all from that structure and any moments, with no further search. Spin–orbit coupling is left out unless it's named. The interpolated bands were cut into sheets at a row of energies, for a thermal mean at 295 K, and Chambers's formula was summed over the electrons' semiclassical orbits on them, without magnetic breakdown. Except in any section on phonons, the scattering isn't calculated. Every state is assumed to have either the same mean free path λ or the same relaxation time, whose size then cancels from the weak-field Hall coefficient. In r²SCAN, PBEsol, LAK, HSE06 and r²SCAN with spin–orbit coupling the sheets are the program's coarser ones, since the run with the usual ones failed. The Hall tensors for assumed scattering in r²SCAN, PBEsol, LAK, HSE06 and r²SCAN with spin–orbit coupling, at 295 K, and any bands' parts of them, come instead from further runs, in which our own code summed the weak-field limit of Chambers's formula over the sheets' triangles, with no orbits. Those sheets were cut at the usual accuracy, though in r²SCAN, PBEsol, LAK, HSE06 and r²SCAN with spin–orbit coupling without the program's optional refinement.", "definitions": "The Hall tensor R is that of E = (R B) × J, and is negative for electrons. Its mean is a third of its trace. The Hall density is 1/|eR|, from that mean, and counts the carriers only for a single round pocket. ρλ is the resistivity times an equal path, and its mean is that of the mean conductivity. The Hall mobility is the size of the mean R over the mean resistivity, so in an anisotropic metal it mixes directions. It's left out where the anisotropy is extreme, or puts it above the mobility for every choice of axes. The ballistic conductance is per area of the named plane. x lies along a, y in the plane of a and b, and z at right angles to both.", "tests": "Our tests, as shares of a Hall tensor's largest component (or of 0.5e-10 m³/C, if that is more), for assumed scattering: in the main method, finer meshes and sheets moved about 4,000 metals' tensors at 0 K by a median 0.3%, about one in 100 by over 10%, and the worst by 56%. Our own sum over the triangles stands in for the orbits where the usual sheets failed, where ρλ differs over tenfold between directions, or where the tensors at 0 and 295 K lie very far apart. In PBEsol, VASP with BoltzTraP2 repeated 131 cells of up to 8 atoms within a median 2.5% for equal paths and 5% for equal times, though a tenth were over about 20% off, and the worst 73%. The finer settings moved the mean transverse magnetoresistance at 100 T nm by a median 0.3% of itself and up to 20%, where it's over 0.001%. HSE06's k-mesh is twice as coarse as the others', and neither it nor the phonons' meshes were tested.", "lab_check": "Our Hall coefficients missed their lab check, which was fixed beforehand for equal paths. In 15 nonmagnetic compounds at room temperature, two of them silicides and none an aluminide, the main method's differed from the measured ones by a median 59%, with one sign wrong, and 5 of 14 elements' signs were wrong too. For equal times the compounds' differed by 57%, with no sign wrong. With the phonons' own scattering they differed by 39%, with no sign wrong, in the 14 that gave a value. Most of the measurements are of films or were read off figures, and three doubtful ones were left out. Other studies of three of our worst misses, which we looked for only afterwards, differ from those used by up to tenfold and lie nearer to ours, so these figures may overstate our errors up to twofold.", "series": ["The Ge–Mo system: Hall coefficients", "Crystals in I4/mcm with 2+4 Ge and 2+8 X in the primitive cell: Hall coefficients"], "doubts": ["Some of these results are doubtful; see the notes after them."], "with_the_phonons'_scattering": "Its phonons weren't calculated, so its stability is unchecked too.", "Hall_coefficient_at_295_K_for_assumed_scattering_1e-10_m3_C": {"r²SCAN": {"equal_mean_free_paths": {"field along a": -5.84, "field along c": 1.14, "mean": -3.51}, "equal_relaxation_times": {"field along a": -3.63, "field along c": 2.76, "mean": -1.5}}, "PBEsol": {"equal_mean_free_paths": {"field along a": -5.7, "field along c": 2.16, "mean": -3.08}, "equal_relaxation_times": {"field along a": -3.46, "field along c": 3.15, "mean": -1.26}}, "LAK": {"equal_mean_free_paths": {"field along a": -5.29, "field along c": 0.639, "mean": -3.31}, "equal_relaxation_times": {"field along a": -3.5, "field along c": 3.04, "mean": -1.32}}, "HSE06": {"equal_mean_free_paths": {"field along a": -5.2, "field along c": 1.91, "mean": -2.83}, "equal_relaxation_times": {"field along a": -3.26, "field along c": 4.63, "mean": -0.626}}, "r²SCAN with spin–orbit coupling": {"equal_mean_free_paths": {"field along a": -5.59, "field along c": 1.49, "mean": -3.23}, "equal_relaxation_times": {"field along a": -3.66, "field along c": 2.85, "mean": -1.49}}}, "its_mean_for_equal_paths": {"sign": "All 5 methods with a value have it negative, though they share that assumption.", "range_across_methods_1e-10_m3_C": 0.68, "as_percent_of_their_mean_size": 21.0}, "from_that_mean": {"r²SCAN": {"sign": "as of electrons", "Hall_density_1e22_per_cm3": 1.78, "Hall_density_per_atom": 0.267, "Hall_mobility_for_each_nm_of_path_cm2_V_s": 2.09}, "PBEsol": {"sign": "as of electrons", "Hall_density_1e22_per_cm3": 2.03, "Hall_density_per_atom": 0.304, "Hall_mobility_for_each_nm_of_path_cm2_V_s": 1.85}, "LAK": {"sign": "as of electrons", "Hall_density_1e22_per_cm3": 1.88, "Hall_density_per_atom": 0.283, "Hall_mobility_for_each_nm_of_path_cm2_V_s": 1.98}, "HSE06": {"sign": "as of electrons", "Hall_density_1e22_per_cm3": 2.2, "Hall_density_per_atom": 0.331, "Hall_mobility_for_each_nm_of_path_cm2_V_s": 1.58}, "r²SCAN with spin–orbit coupling": {"sign": "as of electrons", "Hall_density_1e22_per_cm3": 1.93, "Hall_density_per_atom": 0.29, "Hall_mobility_for_each_nm_of_path_cm2_V_s": 1.88}}, "by_band_in_r²SCAN_for_equal_paths": {"about": "The bands near the Fermi level, upwards in energy, but for those with next to no part. Two that a screw axis sticks together on a face of the zone count as one.", "bands": [{"percent_of_the_conductivity": 8.2, "part_of_the_mean_Hall_coefficient_1e-10_m3_C": 1.16}, {"percent_of_the_conductivity": 31.7, "part_of_the_mean_Hall_coefficient_1e-10_m3_C": 1.6}, {"percent_of_the_conductivity": 34.5, "part_of_the_mean_Hall_coefficient_1e-10_m3_C": -2.1}, {"percent_of_the_conductivity": 16.0, "part_of_the_mean_Hall_coefficient_1e-10_m3_C": -1.81}, {"percent_of_the_conductivity": 8.5, "part_of_the_mean_Hall_coefficient_1e-10_m3_C": -1.91}, {"percent_of_the_conductivity": 1.0, "part_of_the_mean_Hall_coefficient_1e-10_m3_C": -0.454}, {"percent_of_the_conductivity": 0.0, "part_of_the_mean_Hall_coefficient_1e-10_m3_C": -0.011}]}, "magnetoresistance": {"about": "The rise of the resistivity in a field, in % and to no finer than 0.001, for equal paths. It depends only on the field times the path. A mean is over fields and currents along x, y and z. These values have no lab check.", "transverse_mean": {"r²SCAN": {"100 T nm": 2.6, "1000 T nm": 61.0}, "PBEsol": {"100 T nm": 2.8, "1000 T nm": 63.0}, "LAK": {"100 T nm": 2.6, "1000 T nm": 59.0}, "HSE06": {"100 T nm": 2.4, "1000 T nm": 58.0}, "r²SCAN with spin–orbit coupling": {"100 T nm": 2.2, "1000 T nm": 58.0}}, "longitudinal_mean": {"r²SCAN": {"100 T nm": 1.5, "1000 T nm": 22.0}, "PBEsol": {"100 T nm": 1.6, "1000 T nm": 24.0}, "LAK": {"100 T nm": 1.4, "1000 T nm": 21.0}, "HSE06": {"100 T nm": 1.1, "1000 T nm": 17.0}, "r²SCAN with spin–orbit coupling": {"100 T nm": 1.2, "1000 T nm": 21.0}}, "in_r²SCAN_at_100_T_nm": {"field along x": {"current along x": 1.7, "current along y": 2.6, "current along z": 3.0}, "field along y": {"current along x": 2.6, "current along y": 1.7, "current along z": 3.0}, "field along z": {"current along x": 2.2, "current along y": 2.2, "current along z": 0.96}}}, "Fermi_surface": {"r²SCAN": {"rho_lambda_1e-16_ohm_m2": {"along a": 18.6, "along c": 14.2, "mean": 16.8}, "mean_speed_1e5_m_s": 3.46, "ballistic_conductance_1e15_S_m2": {"(001)": 0.501, "(100)": 0.43, "(110)": 0.399, "(101)": 0.481, "(111)": 0.47}}, "PBEsol": {"rho_lambda_1e-16_ohm_m2": {"along a": 18.2, "along c": 14.2, "mean": 16.6}, "mean_speed_1e5_m_s": 3.23, "ballistic_conductance_1e15_S_m2": {"(001)": 0.501, "(100)": 0.438, "(110)": 0.408, "(101)": 0.485, "(111)": 0.474}}, "LAK": {"rho_lambda_1e-16_ohm_m2": {"along a": 18.5, "along c": 14.1, "mean": 16.8}, "mean_speed_1e5_m_s": 3.56, "ballistic_conductance_1e15_S_m2": {"(001)": 0.504, "(100)": 0.432, "(110)": 0.4, "(101)": 0.482, "(111)": 0.473}}, "HSE06": {"rho_lambda_1e-16_ohm_m2": {"along a": 19.5, "along c": 15.5, "mean": 17.9}, "mean_speed_1e5_m_s": 4.1, "ballistic_conductance_1e15_S_m2": {"(001)": 0.46, "(100)": 0.404, "(110)": 0.377, "(101)": 0.444, "(111)": 0.438}}, "r²SCAN with spin–orbit coupling": {"rho_lambda_1e-16_ohm_m2": {"along a": 19.0, "along c": 14.5, "mean": 17.2}, "mean_speed_1e5_m_s": 3.37, "ballistic_conductance_1e15_S_m2": {"(001)": 0.492, "(100)": 0.421, "(110)": 0.393, "(101)": 0.471, "(111)": 0.46}}}, "at_0_K": {"Hall_coefficient_1e-10_m3_C": {"r²SCAN": {"equal_mean_free_paths": {"field along a": -5.75, "field along c": 0.846, "mean": -3.55}, "equal_relaxation_times": {"field along a": -3.52, "field along c": 2.98, "mean": -1.35}}}, "largest_change_of_a_component_with_finer_meshes_and_sheets_in_r²SCAN": {"equal_mean_free_paths": {"1e-10_m3_C": 0.012, "percent_of_the_largest_component": 0.2}, "equal_relaxation_times": {"1e-10_m3_C": 0.007, "percent_of_the_largest_component": 0.2}}}, "copper_calculated_likewise": {"Hall_coefficient_at_295_K_1e-10_m3_C": {"with_the_phonons'_scattering": {"r²SCAN": -0.399, "PBEsol": -0.389, "RPBE": -0.477}, "equal_mean_free_paths": {"r²SCAN": -0.357, "PBEsol": -0.358, "LAK": -0.35, "HSE06": -0.375}, "equal_relaxation_times": {"r²SCAN": -0.452, "PBEsol": -0.453, "LAK": -0.444, "HSE06": -0.472}}, "transverse_magnetoresistance_at_100_T_nm_percent": {"r²SCAN": 0.027, "PBEsol": 0.027, "LAK": 0.027, "HSE06": 0.028}}, "structure_in_r²SCAN": {"conventional_cell": {"lengths_A": [9.8453, 9.8453, 4.9601], "angles_deg": [90.0, 90.0, 90.0]}, "primitive_vectors_A": [[-4.9227, 4.9227, 2.4801], [4.9227, -4.9227, 2.4801], [4.9227, 4.9227, -2.4801]], "fractional_sites": [["Mo", 0.75, 0.25, 0.5], ["Mo", 0.25, 0.75, 0.5], ["Mo", 0.2299, 0.0774, 0.3073], ["Mo", 0.7701, 0.9226, 0.6927], ["Mo", 0.0774, 0.7701, 0.8475], ["Mo", 0.9226, 0.2299, 0.1525], ["Mo", 0.7299, 0.4226, 0.1525], ["Mo", 0.2701, 0.5774, 0.8475], ["Mo", 0.5774, 0.7299, 0.3073], ["Mo", 0.4226, 0.2701, 0.6927], ["Ge", 0.25, 0.25, 0.0], ["Ge", 0.75, 0.75, 0.0], ["Ge", 0.6679, 0.1679, 0.8357], ["Ge", 0.3321, 0.8321, 0.1643], ["Ge", 0.1679, 0.3321, 0.5], ["Ge", 0.8321, 0.6679, 0.5]]}, "notes_on_the_results": {"doubts": ["In HSE06 the program warned of a possible lower state, with a gap or unpaired spins, though true metals can get that warning too. None was searched for."]}, "run_times": ["r²SCAN relaxation of the crystal, with a search for lower electronic states, in our DFT code (16 atoms): 481 s on 32 vCPUs (AMD EPYC).", "r²SCAN Fermi sheets at 295 K, with their orbits in a magnetic field, in our DFT code, in which at least one calculation stopped for want of memory: 520 s on 16 vCPUs (Intel Xeon).", "r²SCAN Fermi sheets at 295 K, with their orbits in a magnetic field, in our DFT code (16 atoms): 129 s on 16 vCPUs (AMD EPYC).", "r²SCAN Fermi sheets at 0 K, with their orbits in a magnetic field, in our DFT code, 2 runs (16 atoms): 32 to 127 s each on 16 vCPUs (AMD EPYC, AMD EPYC 9R45).", "PBEsol Fermi sheets at 295 K, with their orbits in a magnetic field, in our DFT code, in which at least one calculation stopped for want of memory: 522 s on 16 vCPUs (Intel Xeon).", "PBEsol Fermi sheets at 295 K, with their orbits in a magnetic field, in our DFT code (16 atoms): 101 s on 16 vCPUs (Intel Xeon).", "LAK Fermi sheets at 295 K, with their orbits in a magnetic field, in our DFT code, in which at least one calculation stopped for want of memory: 310 s on 16 vCPUs (AMD EPYC 9755).", "LAK Fermi sheets at 295 K, with their orbits in a magnetic field, in our DFT code (16 atoms): 132 s on 16 vCPUs (Intel Xeon).", "HSE06 Fermi sheets at 295 K, with their orbits in a magnetic field, in our DFT code, in which at least one calculation stopped for want of memory: 352 s on 16 vCPUs (Intel Xeon).", "HSE06 Fermi sheets at 295 K, with their orbits in a magnetic field, in our DFT code (16 atoms): 124 s on 16 vCPUs (Intel Xeon).", "r²SCAN with spin–orbit coupling Fermi sheets at 295 K, with their orbits in a magnetic field, in our DFT code, in which at least one calculation stopped for want of memory: 1,255 s on 16 vCPUs (Intel Xeon).", "r²SCAN with spin–orbit coupling Fermi sheets at 295 K, with their orbits in a magnetic field, in our DFT code (16 atoms): 193 s on 16 vCPUs (Intel Xeon).", "r²SCAN Fermi sheets at 295 K, for the sum over their triangles, in our DFT code (16 atoms): 207 s on 16 vCPUs (Intel Xeon).", "PBEsol Fermi sheets at 295 K, for the sum over their triangles, in our DFT code (16 atoms): 84 s on 16 vCPUs (AMD EPYC).", "LAK Fermi sheets at 295 K, for the sum over their triangles, in our DFT code (16 atoms): 257 s on 16 vCPUs (AMD EPYC).", "HSE06 Fermi sheets at 295 K, for the sum over their triangles, in our DFT code (16 atoms): 449 s on 16 vCPUs (Intel Xeon).", "r²SCAN with spin–orbit coupling Fermi sheets at 295 K, for the sum over their triangles, in our DFT code, in which at least one calculation stopped for want of memory: 336 s on 16 vCPUs (Intel Xeon).", "r²SCAN with spin–orbit coupling Fermi sheets at 295 K, for the sum over their triangles, in our DFT code (16 atoms): 293 s on 32 vCPUs (Intel Xeon)."]}